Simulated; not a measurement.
{"formula": "Tb3SbO7", "space_group": "Cmcm", "property": "Bader charges", "method": {"name": "r²SCAN, with Bader's analysis of the density", "program": "our DFT code", "known_error": "In our tests on ten compounds of lanthanides with 4f in the core, our DFT code's charge on the lanthanide was 0.03 to 0.08 e higher than VASP's, and no other element's differed by more."}, "notes": ["Sites are numbered by element in the order of the structure's list, and are given only where an element's atoms differ by 0.05 e or more.", "A Bader charge is not an oxidation state: in a salt it's usually smaller, and in an alloy it also counts how the atoms share the space.", "Our own script averages the atoms' charges, and gives any maximum of the density on a bond between two like atoms of a non-metal or metalloid to those atoms.", "The values leave out spin–orbit coupling.", "The remaining notes are on the crystal's structure and ground state.", "Tb is calculated as trivalent, with its 4f electrons held in the core, so their moment and levels are left out. Its PAW file is pslibrary's, regenerated with an added f projector that was set by agreement with VASP.", "Tb's filled 4f level can really lie above the anions' bands, and narrow the gap greatly.", "The gap in r²SCAN is usually too narrow, unless a real 4f level lies inside it.", "The ground state's values with spin–orbit coupling are our DFT code's without it, plus the changes that VASP finds in r²SCAN, since our DFT code can't add it with our PAW files that hold 4f electrons in the core."], "caution": "The crystal's structure or ground state is in some doubt; see the notes after the results.", "structure": {"cell": {"a": 7.447, "b": 10.536, "c": 7.49}, "sites": [["Tb", "4a", 0, 0, 0], ["Tb", "8g", 0.2338, 0.2663, 0.25], ["Sb", "4b", 0, 0.5, 0], ["O", "4c", 0, 0.1365, 0.25], ["O", "4c", 0, 0.4324, 0.25], ["O", "4c", 0, 0.8701, 0.25], ["O", "16h", 0.1955, 0.3759, 0.5299]], "relaxed_in": "r²SCAN", "starting_structure": "a calculated one from the Materials Project"}, "values": {"mean_charges_e": {"Tb": 2.22, "Sb": 3.08, "O": -1.39}, "charges_of_unlike_sites_e": {"O1": -1.42, "O2": -1.37, "O3": -1.44, "O4": -1.38}, "mean_basin_volumes_Å3": {"Tb": 13.8, "Sb": 9.0, "O": 13.8}}, "ground_state": {"method": "r²SCAN", "program": "our DFT code", "energy_above_hull_meV_per_atom": 0, "magnetic_order_without_4f_moments": "none"}, "notes_on_the_results": {"notes": ["The remaining notes are on the crystal's structure and ground state.", "Learned potentials relaxed some other structures of this formula and put them higher, and DFT didn't calculate them, so one may still be lower."]}, "run_times": {"this_property": ["Our DFT code, r²SCAN single point with Bader charges (22 atoms, 128 k-points): 40 s on 4 vCPUs (AMD EPYC)."]}}